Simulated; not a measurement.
{"formula": "Sc3InS6", "space_group": "R3", "property": "point defect", "of": {"defect": "interstitial Sc"}, "method": {"name": "HSE06 supercell at one k-point, with the atoms held where r²SCAN left them after a search in PBEsol, and corrected for its size", "program": "VASP 6.6.1, with our DFT code for the band gap and the permittivities, and pydefect 0.10.1 for the correction"}, "notes": ["Charges from +3 to +1 were calculated, in a supercell of 50 atoms whose images lie 9.5 Å apart. There, at one mean-value k-point, away from Γ, VASP relaxed eight defect structures with PBEsol, and then, with r²SCAN, the best at each charge that the defect held. A relaxation stops, often at its first step in the second functional, once it is predicted to gain under 4 meV more in the first or 8 meV in the second, and that gain is counted. One that runs out of steps may have up to 50 meV left. The size correction (after Kumagai and Oba) uses a static permittivity of 20 to 23 by axis.", "Where Sc has a partly filled d or f shell, its levels are less sure, since its structures and spins come from semilocal functionals, and a hybrid too can misplace such a shell.", "Each charge's spin was chosen at a k-point that splits degenerate levels, and in PBEsol unless another came close there, so a higher one may be the true one. Only its likeliest places were calculated, so a lower one may have been missed. Only the nearest neighbours are listed, so longer bonds may be left out.", "The remaining notes are on the crystal's structure and ground state.", "The gap in r²SCAN is typically 20 to 30% too narrow, by our tests."], "caution": "Some of these results are doubtful; see the notes after them.", "values": {"host_band_gap_eV": 2.4, "stable_charges": [3, 2, 1, 0], "further_charges_may_be_stable": true, "transition_levels": [{"charges": "+3/+2", "above_valence_band_eV": 1.63, "below_conduction_band_eV": 0.77}, {"charges": "+2/+1", "above_valence_band_eV": 1.78, "below_conduction_band_eV": 0.63}, {"charges": "+1/0", "above_valence_band_eV": null, "below_conduction_band_eV": null}]}, "structure": {"cell": {"a": 6.495, "c": 17.626}, "sites": [["Sc", "3a", 0, 0, 0], ["Sc", "3a", 0, 0, 0.1958], ["Sc", "3a", 0, 0, 0.5049], ["In", "3a", 0, 0, 0.7017], ["S", "9b", 0.0015, 0.69, 0.5972], ["S", "9b", 0.0107, 0.3102, 0.0975]], "relaxed_in": "r²SCAN", "starting_structure": "a calculated one from the Alexandria database"}, "ground_state": {"method": "r²SCAN", "program": "our DFT code", "energy_above_hull_meV_per_atom": 45, "magnetic_order": "none"}, "notes_on_the_results": {"notes": ["VASP then ran HSE06 on three of the defect's structures and on the perfect cell, with the atoms held. Those are the states that were stable in r²SCAN or might become so, with any other spin that lay lowest in PBEsol but that neither of the two could hold, and the hybrid hasn't tested any other charge. The valence-band top is the perfect cell's highest level, moved by r²SCAN's step from its k-point to the true top, and the gap of 2.4 eV is HSE06's by our DFT code.", "As the Fermi level rises through the gap, the defect's charge goes from +3 to +2, then +1, then 0. (+3/+2) lies 1.63 eV above the valence-band top and 0.77 eV below the conduction-band bottom. (+2/+1) lies 1.78 eV above the valence-band top and 0.63 eV below the conduction-band bottom. (+1/0) isn't settled: at a charge of 0, its electron might trap itself in so polar a crystal, and no distortion that would trap it was calculated. It isn't known whether the defect can turn negative.", "Counting from the valence-band top, the study from r²SCAN's energies, in the same gap, has (+3/+2) at 1.57 eV; (+2/+1) at 1.69 eV; (+1/0) not settled.", "At a charge of +3, it has 6 S at 2.58 Å and 1 Sc at 3.07 Å. At a charge of +2, with one unpaired electron and 53% of the atoms' spin on one Sc and one In, it has 6 S at 2.63 Å, 1 In at 2.90 Å and 1 Sc at 3.10 Å. At a charge of +1, it has 6 S at 2.66 Å, 1 In at 2.78 Å and 1 Sc at 3.13 Å.", "The charge +2 is stable by only 0.08 eV, which is within this method's error, so it may not be stable at all. HSE06 often makes so wide a gap too narrow, by a few tenths of an eV or, in the widest, by over 2 eV, so levels may lie further from one edge or both than is given, and one just inside the true gap may be missed."], "on_the_method": {"known_error": "This sort of defect wasn't checked systematically, but donors' levels deeper than 0.1 eV were 0.3 eV from measured ones on average, and anion vacancies' 0.5 eV."}}, "run_times": {"this_property": ["Our DFT code, r²SCAN single point (10 atoms, 50 k-points): 7 s on 4 vCPUs (Intel Xeon 6975P-C).", "Our DFT code, HSE06 single point with band energies (10 atoms, 50 k-points, bands at 2 k-points): 57 s on 16 vCPUs (AMD EPYC).", "Our DFT code, r²SCAN single point with band energies (10 atoms, 98 k-points, bands at 4 k-points): 12 s on 4 vCPUs (Intel Xeon Platinum 8259CL).", "Our DFT code, r²SCAN DFPT Γ-point phonons, permittivity and Born charges with their ground state (10 atoms, 81 k-points, further k-points of its own for the field's response): 5 s on one H100 GPU.", "pydefect, finite-size charge corrections, 14 runs: 2 to 3 s each on 4 vCPUs (AMD EPYC), summing to 32 s.", "Its runs, timed or not, include those on the perfect crystal, and the semilocal search for the defect's structures."]}}